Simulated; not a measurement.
{"formula": "NiCo2Te4", "space_group": "C2/m", "property": "electric field gradients and quadrupole couplings", "method": {"name": "r²SCAN", "program": "our DFT code", "known_error": "In our tests on 74 crystals, none a known magnet or with a U, 83 quadrupole couplings lay typically 10% from the measured ones, but small ones can be far off, and in four salts with nearly degenerate d orbitals Fe's Mössbauer splittings were mostly 1.6 to 3 times too large."}, "notes": ["The gradients are for atoms at rest. Vzz is the tensor's principal value of largest size. A coupling is the size of eQVzz/h, for the isotope's tabulated quadrupole moment Q (Stone, IAEA, INDC(NDS)-0833, 2021). A site's number counts its element's sites in the structure's order.", "Spin–orbit coupling is left out, which can move the gradients at and beside Te. In our tests it moved some heavy elements' by next to nothing, and Bi's in Bi₂Se₃ by over half.", "The gradient at Ni is less sure than the known error says. In our repeats of gradients over 0.3 × 10²¹ V/m² that passed our other checks, our DFT code's and VASP's sizes differed by over a quarter at 17 of 48 sites of Ni and 12 of 44 of Ir, against 4% of all others.", "The gradients are those of the magnetic state, whose order, uneven filling of the orbitals or slight distortion can give a site a gradient or an asymmetry that the structure's symmetry forbids. Where it makes a site's atoms differ, the largest is given. An NQR line leaves out the hyperfine field of that order, which would split it.", "The remaining notes are on the crystal's structure and ground state.", "r²SCAN puts the magnetic metals Cr, Fe and Co too low in energy beside many of their compounds, so this crystal's energy above the hull may be too high."], "caution": "Some of these results are doubtful; see the notes after them.", "values": {"sites": {"Ni": {"Vzz_1e21_V_per_m2": -3.56, "asymmetry": 0.12, "isotope": "61Ni", "quadrupole_coupling_size_MHz": 13.9, "highest_NQR_line_MHz": 6.98}, "Co": {"Vzz_1e21_V_per_m2": 1.17, "asymmetry": 0.23, "Vzz_axis": "towards a neighbouring Ni", "isotope": "59Co", "quadrupole_coupling_size_MHz": 11.8, "highest_NQR_line_MHz": 2.52}, "Te1": {"Vzz_1e21_V_per_m2": 13.2, "asymmetry": 0.5}, "Te2": {"Vzz_1e21_V_per_m2": -10.8, "asymmetry": 0.38}}}, "structure": {"cell": {"a": 12.717, "b": 3.885, "c": 6.656, "beta": 121}, "sites": [["Ni", "2a", 0, 0, 0], ["Co", "4i", 0.2539, 0, 0.264], ["Te", "4i", 0.1304, 0, 0.467], ["Te", "4i", 0.3663, 0, 0.0306]], "relaxed_in": "r²SCAN", "starting_structure": "a calculated one from the Alexandria database"}, "ground_state": {"method": "r²SCAN", "program": "our DFT code", "energy_above_hull_meV_per_atom": 59, "magnetic_order": "antiferromagnetic"}, "notes_on_the_results": {"notes": ["By Löwdin's projections, Co's d orbitals hold 8.02 electrons, and dxy + dx²−y² − (dxz + dyz)/2 − dz² is 0.00, with z along the axis of Vzz. These counts move charge from anions to cations, so they compare only between sites with like neighbours, and to about 0.03 electron. A positive imbalance makes Vzz more positive, but uneven p orbitals, which aren't counted, often outweigh it.", "At Ni, Te1 and Te2, a coarser mesh of k-points may change the gradient by up to a quarter, or by 0.04 × 10²¹ V/m² where it is small.", "The remaining notes are on the crystal's structure and ground state.", "Another structure of this formula, one built by analogy with a form of NiCo₂S₄, in space group Fd-3m, lies 59 meV per atom below the crystal.", "DFT often gives a metal weak moments that the real one lacks, so this one's may not be real."]}, "run_times": {"this_property": ["Our DFT code, r²SCAN single point with electric field gradients, 2 runs (14 atoms, spin-polarised): 57 s (336 k-points) and 1.9 min (672 k-points) on 16 vCPUs.", "Our DFT code, r²SCAN single point (14 atoms, 336 k-points, spin-polarised): 44 s on 16 vCPUs (AMD EPYC).", "Together these used 57 vCPU-minutes."]}}